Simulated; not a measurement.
{"formula": "Rh2S3", "space_group": "Pbcn", "property": "Seebeck coefficient against doping and temperature", "of": {"carriers": "electrons"}, "method": {"name": "Boltzmann equation at a constant relaxation time, on HSE06's bands with spin–orbit coupling, as our own script fitted them to its levels and r²SCAN's", "program": "The DFT code and BoltzTraP2 26.3.1", "known_error": "In our tests on 16 doped crystals with gaps under 1 eV in r²SCAN, it missed 66 measured coefficients by 20 μV/K in the median, and nine in ten by under 70."}, "notes": ["BoltzTraP2 interpolated the bands from 289 k-points that symmetry leaves distinct, and misses further points near the edges by about 1 meV.", "Each mass is that of one parabolic band with as many electrons and the same conductivity or Seebeck coefficient. Those are of the electrons alone, and count the undoped crystal's own among them.", "The values without an axis are for grains of all orientations side by side.", "While one sign of carrier conducts, the coefficient depends on how the relaxation time changes with energy, and not on its length. The second set of values has scattering in proportion to the density of states, which in doped crystals missed measurements by more, nearly always falling short, and sometimes had the wrong sign.", "Doping only moves the Fermi level in the static crystal's bands, which is crude at 10²¹ per cm³. Phonon drag and polarons are left out, and whether the crystal can be so doped or so heated isn't calculated."], "caution": "Some of these results are doubtful; see the notes after them.", "values": {"net_doping_per_cm3": [1e+18, 1e+19, 1e+20, 1e+21], "seebeck_coefficient_microvolt_per_K": {"300 K": [-709, -511, -319, -152], "600 K": [-796, -598, -400, -205], "900 K": [-666, -628, -431, -233]}, "seebeck_coefficient_with_scattering_by_density_of_states_microvolt_per_K": {"300 K": [-625, -428, -238, -114], "600 K": [-752, -554, -359, -182], "900 K": [108, -584, -410, -218]}, "seebeck_coefficient_by_axis_microvolt_per_K": {"a": {"300 K": [-680, -482, -289, -126], "600 K": [-773, -575, -378, -188], "900 K": [-563, -621, -427, -233]}, "b": {"300 K": [-724, -527, -333, -162], "600 K": [-806, -608, -410, -212], "900 K": [-691, -635, -438, -238]}, "c": {"300 K": [-711, -513, -321, -154], "600 K": [-796, -598, -400, -204], "900 K": [-680, -626, -429, -229]}}, "conductivity_over_relaxation_time_1e18_per_ohm_m_s": {"300 K": [0.016, 0.16, 1.6, 16], "600 K": [0.016, 0.16, 1.6, 16], "900 K": [0.018, 0.15, 1.5, 15]}, "conductivity_over_relaxation_time_by_axis_1e18_per_ohm_m_s": {"a": {"300 K": [0.0086, 0.086, 0.84, 7.0], "600 K": [0.0068, 0.068, 0.67, 6.2], "900 K": [0.0075, 0.061, 0.61, 5.8]}, "b": {"300 K": [0.013, 0.13, 1.3, 14], "600 K": [0.014, 0.14, 1.4, 15], "900 K": [0.016, 0.14, 1.4, 14]}, "c": {"300 K": [0.026, 0.26, 2.6, 27], "600 K": [0.026, 0.26, 2.6, 26], "900 K": [0.029, 0.25, 2.5, 25]}}, "undoped_seebeck_coefficient_microvolt_per_K": {"600 K": 342, "900 K": 175}, "undoped_seebeck_coefficient_with_scattering_by_density_of_states_microvolt_per_K": {"600 K": 919, "900 K": 593}, "undoped_seebeck_coefficient_by_axis_microvolt_per_K": {"a": {"600 K": 480, "900 K": 397}, "b": {"600 K": 318, "900 K": 115}, "c": {"600 K": 312, "900 K": 125}}, "undoped_conductivity_over_relaxation_time_1e18_per_ohm_m_s": {"600 K": 0.00014, "900 K": 0.011}, "undoped_conductivity_over_relaxation_time_by_axis_1e18_per_ohm_m_s": {"a": {"600 K": 7.3e-05, "900 K": 0.0062}, "b": {"600 K": 0.00013, "900 K": 0.0093}, "c": {"600 K": 0.00023, "900 K": 0.017}}, "undoped_carriers_of_each_sign_per_cm3": {"600 K": 2800000000000000.0, "900 K": 2.4e+17}, "fermi_level_above_the_conduction_band_bottom_eV": {"300 K": [-0.14, -0.08, -0.02, 0.06], "600 K": [-0.34, -0.23, -0.1, 0.03], "900 K": [-0.56, -0.39, -0.21, -0.01]}, "conductivity_mass_in_electron_masses": {"300 K": [1.8, 1.8, 1.8, 1.8], "600 K": [1.8, 1.8, 1.8, 1.8], "900 K": [1.9, 1.9, 1.9, 1.9]}, "seebeck_mass_in_electron_masses": {"300 K": [5.3, 5.3, 5.5, 6.2], "600 K": [5.2, 5.2, 5.2, 5.0], "900 K": [4.5, 4.5, 4.4, 4.2]}, "highest_power_factor_over_relaxation_time_1e10_W_per_m_K2_s": {"300 K": 37, "600 K": 66, "900 K": 81}, "doping_at_that_power_factor_per_cm3": {"300 K": 1e+21, "600 K": 1e+21, "900 K": 1e+21}, "seebeck_coefficient_at_that_power_factor_microvolt_per_K": {"300 K": -152, "600 K": -205, "900 K": -233}, "gap_of_these_bands_eV": 1.15}, "structure": {"cell": {"a": 8.514, "b": 6.005, "c": 6.163}, "sites": [["Rh", "8d", 0.1064, 0.2487, 0.0327], ["S", "4c", 0, 0.548, 0.25], ["S", "8d", 0.1515, 0.1092, 0.3935]], "relaxed_in": "r²SCAN", "starting_structure": "a measured one from the Crystallography Open Database"}, "ground_state": {"method": "r²SCAN", "program": "dft", "energy_above_hull_meV_per_atom": 0, "magnetic_order": "none"}, "notes_on_the_results": {"notes": ["The bands are r²SCAN's, corrected by a fit to HSE06's own levels at 50 k-points. Near the edges the fit misses a point that is left out of it by about 16 meV, on average.", "The bands have a gap of 1.15 eV, against a gap of 0.45 eV in r²SCAN with spin–orbit coupling.", "Within 0.3 eV of their bottom, the conduction bands have minima at Γ (one valley), at a point near k = (0.15, 0, 0) (2 valleys, 0.02 eV higher), at a point near k = (0.33, 0.5, 0.35) (2 valleys, 0.08 eV higher), at the zone-boundary point k = (0, 0.5, 0.5) (one valley, shared by 2 bands, 0.24 eV higher) and further off at other points. Here k is in the reciprocal axes of the conventional cell. Near the conduction band's bottom the fit misses one of HSE06's own levels by 51 meV, so a valley there may be only the fit's, and the electrons' masses and coefficients may be well off. Valleys with a barrier of under 15 meV between them count as one.", "The undoped crystal's own electrons and holes change the coefficient by 10 μV/K or more up to 10¹⁸ per cm³ at 900 K, and the second set's often at heavier doping and lower temperature too. Those values hang on the gap, and on giving electrons and holes the same relaxation time.", "The undoped values hang on the gap, and the coefficient above all on the assumption that electrons and holes have the same relaxation time. At 600 K they hold only for a perfect crystal, since a real one's defects can outnumber so few carriers. At 600 K the coefficient can be tens of μV/K off, since the sums count no state over 18 kT from the Fermi level. At 300 K the gap is too wide for the sums to give them.", "The highest power factor is sought among the dopings of 10¹⁷ to 10²¹ per cm³ that give the coefficient the carriers' own sign, and leave the Fermi level within 0.5 eV of the gap. At 300, 600 and 900 K it is still rising at one of those limits.", "The remaining notes are on the crystal's structure and ground state.", "In r²SCAN, a gap as narrow as this crystal's is often half the real one, or less."]}, "run_times": {"this_property": ["r²SCAN+SOC single point with band energies, 8 runs (20 atoms, 72 k-points): from 27 s (bands at 8 k-points) to 73 s (bands at 60 k-points) on 16 vCPUs (Intel Xeon), summing to 6.7 min.", "Gaussian-process model of a hybrid's correction to the bands, 4 runs: 1 to 2 s each on 4 vCPUs (AMD EPYC), summing to 6 s.", "HSE06+SOC single point with band energies, 7 runs (20 atoms, 18 k-points, bands at 6 k-points, light settings): 1.7 to 2.7 min each on 32 vCPUs (Intel Xeon), summing to 14 min.", "BoltzTraP2, band interpolation and Boltzmann transport (20 atoms, 15 bands, 289 irreducible k-points): 4 s on 4 vCPUs (AMD EPYC).", "BoltzTraP2, band interpolation and search for valleys (20 atoms, 15 bands, 289 irreducible k-points): 2 s on 4 vCPUs (AMD EPYC).", "Together these used 9.4 vCPU-hours."]}}